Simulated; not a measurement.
{"formula": "C12H8MnN2Se3Sn", "space_group": "P-1", "property": "band gap", "method": {"name": "HSE06, without phonons or spin–orbit coupling, but for the values that name the coupling", "program": "dft", "known_error": "In our tests on eight chalcogenides of divalent manganese, HSE06 missed the measured gap by 0.3 eV on average, and was about 1 eV too narrow in the one oxide."}, "notes": ["That is with the moments along c, and is only an estimate, since a magnet's band edges may be other states in the two methods.", "Coordinates of k are in the reciprocal axes of the conventional cell.", "The remaining notes are on the crystal's structure and ground state.", "r²SCAN+rVV10 can choose the wrong magnetic order, or give one to a crystal that really has none."], "values": {"band_gap_eV": 2.33, "gap_type": "indirect, but nearly direct", "valence_top_at": "zone-boundary point k = (0.5, −0.5, 0)", "conduction_bottom_at": "zone-boundary point k = (0, 0.5, 0)", "least_direct_gap_eV": 2.34, "least_direct_gap_at": "zone-boundary point k = (0, 0.5, 0)", "band_gap_with_spin_orbit_eV": 2.33}, "structure": {"cell": {"a": 9.719, "b": 10.041, "c": 10.085, "alpha": 117.22, "beta": 112, "gamma": 96.56}, "sites": [["N", "2i", 0.0287, 0.1584, 0.4112], ["N", "2i", 0.1837, 0.3298, 0.7548], ["H", "2i", 0.0892, 0.1276, 0.9953], ["H", "2i", 0.1106, 0.7818, 0.1479], ["H", "2i", 0.1325, 0.8823, 0.8168], ["H", "2i", 0.2277, 0.5197, 0.9843], ["H", "2i", 0.3209, 0.8325, 0.4197], ["H", "2i", 0.4349, 0.4569, 0.1587], ["H", "2i", 0.4633, 0.9894, 0.7345], ["H", "2i", 0.5038, 0.2197, 1.0116], ["Mn", "2i", 0.0156, 0.3878, 0.5866], ["Sn", "2i", 0.3174, 0.5206, 0.458], ["C", "2i", 0.0216, 0.0621, 0.8576], ["C", "2i", 0.0472, 0.9255, 0.7581], ["C", "2i", 0.0888, 0.8879, 0.2218], ["C", "2i", 0.1369, 0.1092, 0.4905], ["C", "2i", 0.1729, 0.9746, 0.4005], ["C", "2i", 0.2198, 0.2008, 0.6728], ["C", "2i", 0.2601, 0.4171, 0.9235], ["C", "2i", 0.2934, 0.9342, 0.4923], ["C", "2i", 0.3363, 0.1558, 0.76], ["C", "2i", 0.372, 0.0212, 0.6655], ["C", "2i", 0.3757, 0.3806, 0.0208], ["C", "2i", 0.4136, 0.2496, 0.939], ["Se", "2i", 0.0949, 0.4828, 0.2047], ["Se", "2i", 0.2272, 0.6357, 0.6779], ["Se", "2i", 0.4107, 0.2844, 0.4298]], "relaxed_in": "r²SCAN+rVV10", "starting_structure": "a measured one from the Crystallography Open Database"}, "ground_state": {"method": "r²SCAN+rVV10", "program": "dft", "energy_above_hull_meV_per_atom": 157, "band_gap_eV": 1.26, "band_gap_with_spin_orbit_eV": 1.26, "magnetic_order": "antiferromagnetic"}, "notes_on_the_results": {"notes": ["Spin–orbit coupling doesn't change the gap in r²SCAN+rVV10 on this structure, and so is taken not to change HSE06's."]}, "run_times": {"this_property": ["HSE06 single point with band energies (54 atoms, 12 k-points, bands at 6 k-points, spin-polarised): 95 s on 32 vCPUs (AMD EPYC)."]}}